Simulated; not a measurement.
{"formula": "OsTe2", "space_group": "Pnnm", "property": "large polarons", "method": {"name": "r²SCAN, by Fröhlich's model and Feynman's solution of it, from the band masses, the Born charges and the vibrations at Γ", "program": "dft", "known_error": "In our tests on six simple semiconductors and halides, the electrons' coupling lay within 20% of the value that follows from measurements in five (listed by Devreese, arXiv:cond-mat/0004497) and was half of it in CuCl (whose measured phonon we took from memory), and holes, edges of d or f bands and compounds of Pb, Bi or Po weren't tested."}, "notes": ["Spin–orbit coupling is left out. Where an edge is made of the levels of Os or Te, other than s levels, it can change that carrier's mass severalfold, and the other values change with the mass.", "Masses are in electron masses, at the polar phonons' energy from each band edge, and α is the Fröhlich coupling. The model leaves out short-range forces, which can trap a carrier whatever its α.", "Here k is in the reciprocal vectors of the cell that is given."], "caution": "Some of these results are doubtful; see the notes after them.", "values": {"electron_frohlich_coupling": 0.26, "electron_polaron_binding_meV": 6.8, "electron_polaron_mass_m_e": 0.41, "hole_frohlich_coupling": 0.294, "hole_polaron_binding_meV": 7.7, "hole_polaron_mass_m_e": 0.51, "mean_longitudinal_polar_phonon_meV": 26}, "structure": {"cell": {"a": 5.32, "b": 6.436, "c": 4.072}, "sites": [["Os", "2a", 0, 0, 0], ["Te", "4g", 0.2224, 0.367, 0]], "relaxed_in": "r²SCAN", "starting_structure": "a calculated one from the Materials Cloud three-dimensional crystals database, as copied in the data set Massive Atomic Diversity"}, "ground_state": {"method": "r²SCAN", "program": "dft", "energy_above_hull_meV_per_atom": 0, "magnetic_order": "none"}, "notes_on_the_results": {"notes": ["ε∞ is 16.33 and ε₀ is 23.3, and 1/ε∞ − 1/ε₀, as a mean over directions, is 0.0179. The longitudinal polar modes that screen most lie between 20 and 29 meV.", "Electrons, at a point near k = (0, 0.25, 0): the conductivity mass is 0.40, and α uses ⟨√m⟩² = 0.40. Summed over the polar modes, α is 0.26, and with a mean phonon of 26 meV the length √(ħ/2mω) is 19.2 Å. The polaron is bound by 6.8 meV, and its mass is 0.41.", "Holes, at a point near k = (0.36, 0, 0): the conductivity mass is 0.48, and α uses ⟨√m⟩² = 0.51. Summed over the polar modes, α is 0.29, and with a mean phonon of 26 meV the length √(ħ/2mω) is 16.9 Å. The polaron is bound by 7.7 meV, and its mass is 0.51.", "With so narrow a calculated gap, ε∞ and a light band's mass can be far off, and the polarons' values with them.", "The remaining notes are on the crystal's structure and ground state.", "Without spin–orbit coupling, a narrow gap in r²SCAN of a compound of Sb, Te, Hg or Tl can be too wide as well as too narrow."]}, "run_times": {"this_property": ["r²SCAN DFPT Γ-point phonons, permittivity and Born charges with their ground state (6 atoms, 160 k-points, further k-points of its own for the field's response): 35 s on 16 vCPUs (AMD EPYC).", "r²SCAN single point with band energies, 6 runs (6 atoms, 160 k-points): from 7 s (bands at 1 k-point) to 12 s (bands at 99 k-points) on 4 vCPUs (AMD EPYC), summing to 56 s.", "Together these used 13 vCPU-minutes."]}}